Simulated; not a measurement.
{"formula": "Ba3Rh2O9", "space_group": "R-3c", "property": "lattice thermal conductivity", "of": {"temperature_K": 300}, "method": {"name": "the phonons' Boltzmann equation with three-phonon, four-phonon and isotope scattering but none by spins, and wave-like tunnelling between branches, on forces from r²SCAN", "program": "The DFT code, phono3py 4.13 and FourPhonon 1.3, with our own scripts for the force constants", "known_error": "In our test of r²SCAN near 300 K on 44 crystals that are bonded in three dimensions, it lay typically 13% above single crystals' measured values and 50% above polycrystals', and one in ten was off by a factor of 2. None of those was a metal or a magnet, or held hydrogen."}, "notes": ["The crystal is taken as perfectly ordered, and any mixing of its elements on one kind of site, as in a solid solution, would usually lower the conductivity, and greatly if their masses differ widely.", "The conductivity is a mean over directions, for the perfect lattice as it is at 0 K, whether or not that survives to this temperature.", "The force constants were fitted to the forces in 50 randomly displaced supercells, with Born charges found by perturbation theory with PBEsol+U, on the crystal as relaxed in that, with a U of 3.5 eV on Rh.", "The forces are those of the antiferromagnetic state that was calculated, at 0 K. Heat that the spins carry is left out, and so is their scattering of phonons. That scattering would lower the lattice's part, above all where the spins are disordered. In our test at 300 K, MnF₂, MnO and MnTe, and NiO and Fe₂O₃ with a U, came out at 0.7 to 1.4 times their measured conductivities, but Cr₂O₃ at 3.4 times.", "The strongest bonds set the cubic forces' share, which says little of a loosely held atom.", "The carriers' medians are weighted by the heat that each mode carries, and that of the free path needn't be the product of the other two. These medians follow whichever modes still carry the heat, so more scattering can raise them.", "Branches are counted from the lowest at each wavevector.", "The phonons' mesh has 225 wavevectors, and a listed mode's share of the heat is that of all its equivalent wavevectors together. The modes nearest Γ also stand for the longer waves that the mesh misses, so their shares, and those of the lowest frequencies, depend on the mesh.", "Tunnelling between branches is in the conductivity, and is left out of the shares of the heat and of the medians.", "An element's sites are numbered in the order in which the structure lists them.", "The heat capacity and the diffusivity too are the vibrations' alone.", "Wavevectors q are in the reciprocal axes of the conventional cell.", "The remaining notes are on the crystal's structure and ground state.", "r²SCAN can choose the wrong magnetic order, or give one to a crystal that really has none."], "caution": "The crystal's structure or ground state is in some doubt; see the notes after the results.", "values": {"conductivity_W_per_m_K": 2.3, "conductivity_by_axis_W_per_m_K": {"a": 2.4, "b": 2.4, "c": 2.1}, "isotopically_pure_conductivity_W_per_m_K": 2.3, "conductivity_in_100_nm_grains_W_per_m_K": 1.8, "conductivity_by_axis_within_one_100_nm_grain_W_per_m_K": {"a": 1.8, "b": 1.8, "c": 1.8}, "frequency_below_which_heat_is_carried_in_100_nm_grains_cm-1": {"50%": 57, "90%": 228}, "percent_of_heat_by_the_lowest_three_branches_in_100_nm_grains": 55, "lattice_thermal_diffusivity_mm2_per_s": 0.97, "isochoric_heat_capacity_MJ_per_m3_K": 2.34, "heat_carriers": {"median_free_path_nm": 14, "median_speed_km_per_s": 2.3, "median_lifetime_ps": 6.5, "percent_of_heat_capacity_that_carries_half_the_heat": 0.98}, "frequency_below_which_heat_is_carried_cm-1": {"50%": 46, "90%": 158}, "percent_of_heat_by_frequency_cm-1": {"0 to 50": 53, "50 to 100": 25, "100 to 150": 11, "150 to 200": 3, "200 to 250": 1, "250 to 300": 1, "300 to 350": 1, "350 to 400": 0, "400 to 450": 0, "450 to 500": 0, "over 500": 5}, "percent_of_heat_by_branch": {"1": 16, "2": 25, "3": 22, "4": 3, "5": 2, "6": 1, "7 to 84": 31}, "modes_that_carry_the_most_heat": [{"branch": 3, "at": "q = (1/5, 0, 0)", "equivalent_wavevectors": 6, "frequency_cm-1": 38, "speed_km_per_s": 4.8, "lifetime_ps": 23, "percent_of_heat": 12.1}, {"branch": 2, "at": "q = (1/5, 0, 0)", "equivalent_wavevectors": 6, "frequency_cm-1": 21, "speed_km_per_s": 2.7, "lifetime_ps": 48, "percent_of_heat": 8.0}, {"branch": 2, "at": "q = (1/5, 0, 1/3)", "equivalent_wavevectors": 6, "frequency_cm-1": 29, "speed_km_per_s": 2.4, "lifetime_ps": 21, "percent_of_heat": 2.7}, {"branch": 3, "at": "q = (1/5, 0, 1/3)", "equivalent_wavevectors": 6, "frequency_cm-1": 45, "speed_km_per_s": 3.8, "lifetime_ps": 8.1, "percent_of_heat": 2.4}, {"branch": 2, "at": "q = (0, 1/5, 1/3)", "equivalent_wavevectors": 6, "frequency_cm-1": 29, "speed_km_per_s": 2.4, "lifetime_ps": 19, "percent_of_heat": 2.4}, {"branch": 3, "at": "q = (0, 1/5, 1/3)", "equivalent_wavevectors": 6, "frequency_cm-1": 46, "speed_km_per_s": 3.9, "lifetime_ps": 7.4, "percent_of_heat": 2.4}, {"branch": 1, "at": "q = (1/5, 0, 1/3)", "equivalent_wavevectors": 6, "frequency_cm-1": 26, "speed_km_per_s": 2.4, "lifetime_ps": 15, "percent_of_heat": 1.9}, {"branch": 1, "at": "q = (0, 1/5, 1/3)", "equivalent_wavevectors": 6, "frequency_cm-1": 26, "speed_km_per_s": 2.4, "lifetime_ps": 14, "percent_of_heat": 1.7}], "heat_capacity_weighted_anharmonic_linewidth_percent_of_frequency": 2.0, "cubic_forces_at_classical_thermal_displacements_percent_of_harmonic": 17, "four_phonon_percent_of_heat_carrying_phonons_scattering": 10, "tunnelling_percent_of_conductivity": 10}, "structure": {"cell": {"a": 10.002, "c": 13.884}, "sites": [["Ba", "18e", 0.3337, 0, 0.25], ["Rh", "12c", 0, 0, 0.1494], ["O", "18e", 0.851, 0, 0.25], ["O", "36f", 0.0007, 0.1625, 0.4132]], "relaxed_in": "r²SCAN", "starting_structure": "a calculated one from the Alexandria database"}, "ground_state": {"method": "r²SCAN", "program": "dft", "energy_above_hull_meV_per_atom": 0, "magnetic_order": "antiferromagnetic"}, "notes_on_the_results": {"notes": ["The conductivity would be 12% higher without four-phonon scattering, and unchanged in the relaxation-time approximation.", "Our own correction for the longest sound waves, which phono3py's mesh samples poorly, gives 14% of the conductivity.", "The grains' walls are taken to scatter every phonon. The conductivity in grains includes 0.22 W/(m K) of tunnelling, which was calculated again with the walls' scattering added to the modes' widths. The values by axis within one grain include tunnelling.", "Tunnelling isn't calculated again for the mean values without four-phonon scattering and with one isotope of each element, but is held at 0.22 W/(m K).", "By the fitted force constants, the lowest optical mode at Γ is 66 cm⁻¹, with 98% of its kinetic energy on Ba; and the lowest mode of the waves that double the cell, at q = (0, 1/2, 1), is 49 cm⁻¹, moving the atoms mostly along c, with 43% of its kinetic energy on Rh, 29% on O (19% on O2) and 27% on Ba. A mode can be low because its atoms are heavy, so these shares needn't show which atom is held most loosely.", "A separate calculation of its harmonic spectrum, by frozen waves, found no imaginary mode at its own wavevectors.", "The remaining notes are on the crystal's structure and ground state.", "Without a U, the gap in r²SCAN of a compound with moments on an open d shell can be several times too narrow.", "The ground state leaves out spin–orbit coupling, which is strong on Rh, and can change or remove the moments, and with them the order and any gap."]}, "run_times": {"this_property": ["Drawing of randomly displaced supercells: 2 s on 4 vCPUs (AMD EPYC).", "r²SCAN single point, 54 runs (spin-polarised): from 24 s (84 atoms, 6 k-points) to 2.5 min (140 atoms, 12 k-points) on 16 vCPUs (AMD EPYC), summing to 49 min.", "PBEsol+U single point (28 atoms, 3×3×3 k-mesh, spin-polarised): 22 s on 4 vCPUs (AMD EPYC).", "PBEsol+U single point, 2 runs (28 atoms, spin-polarised): 18 s (108 k-points) and 24 s (128 k-points) on 16 vCPUs (AMD EPYC).", "PBEsol+U relaxation (28 atoms, 54 k-points, spin-polarised, 7 steps): 28 s on 16 vCPUs (AMD EPYC).", "PBEsol+U single point with band energies, 2 runs (28 atoms, 108 k-points, spin-polarised): 18 s (bands at 6 k-points) and 35 s (bands at 50 k-points) on 16 vCPUs (AMD EPYC).", "PBEsol+U DFPT permittivity and Born charges with their ground state (28 atoms, 108 k-points, further k-points of its own for the field's response, spin-polarised): 2.2 min on 16 vCPUs (AMD EPYC).", "phono3py and FourPhonon, phonon Boltzmann transport with three-phonon scattering and randomly sampled four-phonon processes, after a fit of force constants to given forces (28 atoms, 225 three-phonon q-points): 3.9 min on 16 vCPUs (AMD EPYC).", "Together these used 15 vCPU-hours."]}}